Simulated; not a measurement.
{"formula": "AgNiBr4", "space_group": "P2/m", "property": "orbital make-up of the electronic states", "method": {"name": "r²SCAN+U+rVV10 (U = 2.4 eV on Ni), with Löwdin's projections of the states", "program": "our DFT code", "known_error": "In our tests on eleven compounds of Cr to Ni, VASP's U, which acts on other orbitals than our DFT code's, gave the d states 1 to 9 points more of the valence edge, in one made the lowest empty state another band's, and moved the d states' centre up by up to 0.4 eV and the anion's p down by up to 0.6 in the five where those were compared, while another choice of orbitals often changes a share by 10 to 60% of itself."}, "notes": ["Our DFT code projects the states on free atoms' orbitals, made orthogonal by Löwdin's method, and our own script averages over energy, so counts and shares are approximate.", "A shell's centre is the mean energy of the middle 80% of its filled states, over all its element's atoms, and its marks are the means around their 10% and 90% points. Its count includes its share of the bonds, so a formally empty shell has one too.", "Energies are from the Fermi level, and states are counted down to −12 eV, or −17 for Br 4p. A shell may have gaps between its marks, so its centre is a mean and needn't be a level. Weight in a distant band can pull a mark far out, and the centre too.", "The U lowers the filled states of the shell that it acts on and raises the empty ones, so these figures depend on its size.", "Densities of states are of both spins, and are converged to about 5%, except beside narrow peaks and in dips. Those at the Fermi level are averaged over about 0.1 eV, so beside a steep edge they take in its tail.", "The rest of the states lies in shells that aren't named, such as most elements' outer s, or in no orbital, as between the atoms. Most metals' empty p shells aren't projected on, so their neighbours' counts and shares take in part of that weight.", "These states are calculated without spin–orbit coupling, which would split Br 4p.", "The remaining notes are on the crystal's structure and ground state.", "r²SCAN+U+rVV10 can choose the wrong magnetic order, or give one to a crystal that really has none."], "caution": "The crystal's structure or ground state is in some doubt; see the notes after the results.", "values": {"filled_shells": {"Ag 4d": {"electrons_per_atom": 9.7, "centre_eV": -3.43, "lower_mark_eV": -4.6, "upper_mark_eV": -1.5}, "Ni 3d": {"electrons_per_atom": 8.3, "centre_eV": -3.93, "lower_mark_eV": -5.7, "upper_mark_eV": -2.2}, "Br 4p": {"electrons_per_atom": 5.4, "centre_eV": -2.55, "lower_mark_eV": -4.7, "upper_mark_eV": -0.7}}, "states_at_the_fermi_level_per_eV_per_atom": 0.45, "mean_states_per_eV_per_atom_in_ranges_from_the_fermi_level": {"−1.5 to 0 eV": 0.76, "−0.3 to 0 eV": 0.64, "0 to 0.3 eV": 0.52, "0 to 1.5 eV": 0.11}, "shares_at_the_fermi_level_percent": {"Br 4p": 72, "Ag 4d": 26, "Ni 3d": 1, "the rest": 1}, "states_at_the_fermi_level_per_eV_per_atom_of_its_element": {"Ag 4d": 0.69, "Ni 3d": 0.022, "Br 4p": 0.48}}, "structure": {"cell": {"a": 6.641, "b": 3.736, "c": 6.511, "beta": 110.46}, "sites": [["Ag", "1a", 0, 0, 0], ["Ni", "1e", 0.5, 0.5, 0], ["Br", "2m", 0.2674, 0, 0.7612], ["Br", "2n", 0.2746, 0.5, 0.2478]], "relaxed_in": "r²SCAN+U+rVV10 (U = 2.4 eV on Ni)", "starting_structure": "a calculated one from the Alexandria database"}, "ground_state": {"method": "r²SCAN+U+rVV10", "program": "our DFT code", "energy_above_hull_meV_per_atom": 35, "magnetic_order": "ferromagnetic", "kind_of_order_is_decided_in_this_method": false}, "notes_on_the_results": {"notes": ["Within 1.5 eV of the Fermi level the density of states, per eV and atom and averaged over about 0.1 eV, is highest (0.96) at −1.25 eV. Within 1.5 eV of the Fermi level it is lowest (0.000) at +1.20 eV.", "The remaining notes are on the crystal's structure and ground state.", "The magnetic order is undecided, since the lowest states are too close to rank with confidence.", "The electrons with a U may settle in several states, and this is the lowest that a search found in this cell.", "The crystal comes out as a metal with its U, which suits insulators: a U favours moments, and an order of charges or orbitals that would open a gap can be missed."]}, "run_times": {"this_property": ["Our DFT code, r²SCAN+U+rVV10 single point with density of states (6 atoms, 360 k-points, 2,178-point k-mesh for the density of states, spin-polarised): 82 s on 16 vCPUs (Intel Xeon)."]}}